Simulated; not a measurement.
{"formula": "PbO2", "space_group": "P4_2/mnm", "property": "relaxed structure and ground state", "method": {"name": "SCAN", "program": "VASP 6.6.1", "in_general": "The crystal is relaxed with density functional theory in VASP, a plane-wave PAW code, using SCAN, a meta-GGA functional, with spin. DFT starts from a learned potential's guess (PET-MAD or PET-OMat) where that lies near the starting structure, and from the starting structure too where the guess goes far. A few collinear magnetic orders are tried wherever a moment survives, and the relaxation keeps the starting symmetry unless such an order lowers it. All this is at 0 K, for perfectly ordered crystals, without zero-point energy, spin–orbit coupling, a Hubbard U or long-range dispersion forces. VASP gives the energies, forces and stresses, and our own optimiser moves the atoms and the cell, with the stress corrected for the finite cutoff."}, "values": {"volume_Å3_per_atom": 14.13, "density_g_per_cm3": 9.37, "formation_energy_eV_per_atom": -0.836, "band_gap_eV": 0.0, "magnetic_order": "none"}, "structure": {"cell": {"a": 4.989, "c": 3.407}, "sites": [["Pb", "2a", 0, 0, 0], ["O", "4f", 0.3068, 0.3068, 0]], "relaxed_in": "SCAN", "starting_structure": "a measured one from the Crystallography Open Database", "before_relaxation": {"space_group": "P4_2/mnm", "cell": {"a": 4.958, "c": 3.388}, "sites": [["Pb", "2a", 0, 0, 0], ["O", "4f", 0.3072, 0.3072, 0]]}}, "measured": ["Measured at an unlisted temperature: a = 4.958 Å and c = 3.388 Å (Bolzan et al., Acta Crystallographica B, 1997; COD 9014175). The relaxed volume is 1.8% larger. In the measured cell, the relaxed fractional coordinates put every atom within 0.01 Å of its measured place."], "notes_on_the_results": {"notes": ["Relaxed PbO₂: space group P4_2/mnm, 6 atoms in the primitive cell, 14.13 Å³ per atom, 9.37 g/cm³", "Neighbours: Pb has 6 O (2 at 2.16 and 4 at 2.18 Å) [PbO₆ octahedron, angles 77 to 103°]. O has 3 Pb (1 at 2.16 and 2 at 2.18 Å). The shortest Pb–Pb distance is 3.41 Å.", "Formation energy: −0.836 eV per atom, from fcc Pb (space group Fm-3m) and O₂ molecules.", "Magnetism: no moments survive from a start with parallel spins.", "Band gap (SCAN): none, or under 0.05 eV, as the valence and conduction bands touch or nearly do. The density of states at the Fermi level, averaged over about 0.1 eV, is 0.05 per eV per atom."]}, "run_times": {"this_calculation": ["VASP, SCAN single point, 2 runs (6 atoms): 53 s (54 k-points, spin-polarised, light settings) and 61 s (216 k-points) on 4 vCPUs (AMD EPYC).", "The learned potential PET-OMat, finite-difference Hessian to precondition DFT's relaxation (6 atoms): 8 s on 4 vCPUs (AMD EPYC).", "VASP, SCAN relaxation (6 atoms, 175 k-points, 3 steps): 2.1 min on 4 vCPUs (AMD EPYC).", "VASP, SCAN single point with band energies (6 atoms, 216 k-points, bands at 600 k-points): 8.4 min on 4 vCPUs (AMD EPYC).", "Together these used 50 vCPU-minutes."]}}